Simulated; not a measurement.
{"formula": "Cu2InTeS2", "space_group": "Cc", "property": "electric field gradients and quadrupole couplings", "method": {"name": "r²SCAN", "program": "dft", "known_error": "In our tests on 74 crystals, 83 quadrupole couplings of various elements lay typically 10% from the measured ones, and within 25% four times in five, though small ones can be far off."}, "notes": ["The gradients are for atoms at rest. Vzz is the tensor's principal value of largest size. A coupling is the size of eQVzz/h, for the isotope's tabulated quadrupole moment Q (Stone, IAEA, INDC(NDS)-0833, 2021). A site's number counts its element's sites in the structure's order.", "Spin–orbit coupling is left out, which can move the gradients at and beside In and Te. In our tests it moved some heavy elements' by next to nothing, and Bi's in Bi₂Se₃ by over half."], "caution": "Some of these results are doubtful; see the notes after them.", "values": {"sites": {"Cu1": {"Vzz_1e21_V_per_m2": 3.51, "asymmetry": 0.99, "isotope": "63Cu", "quadrupole_coupling_size_MHz": 18.7, "highest_NQR_line_MHz": 10.8}, "Cu2": {"Vzz_1e21_V_per_m2": 3.18, "asymmetry": 0.3, "Vzz_axis": "at 80° to its shortest bond (to S)", "isotope": "63Cu", "quadrupole_coupling_size_MHz": 16.9, "highest_NQR_line_MHz": 8.58}, "In": {"Vzz_1e21_V_per_m2": -3.92, "asymmetry": 0.67, "isotope": "115In", "quadrupole_coupling_size_MHz": 73.2, "highest_NQR_line_MHz": 11.7}, "Te": {"Vzz_1e21_V_per_m2": 15.8, "asymmetry": 0.79}, "S1": {"Vzz_1e21_V_per_m2": 5.18, "asymmetry": 0.15, "isotope": "33S", "quadrupole_coupling_size_MHz": 8.69, "highest_NQR_line_MHz": 4.36}, "S2": {"Vzz_1e21_V_per_m2": -5.17, "asymmetry": 0.66, "isotope": "33S", "quadrupole_coupling_size_MHz": 8.68, "highest_NQR_line_MHz": 4.64}}}, "structure": {"cell": {"a": 6.939, "b": 12.001, "c": 6.816, "beta": 108.71}, "sites": [["Cu", "4a", 0, 0.1018, 0], ["Cu", "4a", 0.0025, 0.2611, 0.5423], ["In", "4a", 0.0308, 0.412, 0.0274], ["Te", "4a", 0.1101, 0.0839, 0.3921], ["S", "4a", 0.1529, 0.2433, 0.8927], ["S", "4a", 0.1519, 0.4058, 0.4177]], "relaxed_in": "r²SCAN", "starting_structure": "a calculated one from the Open Quantum Materials Database"}, "ground_state": {"method": "r²SCAN", "program": "dft", "energy_above_hull_meV_per_atom": 31, "magnetic_order": "none"}, "notes_on_the_results": {"notes": ["By Löwdin's projections, Cu1's d orbitals hold 9.71 electrons, and dxy + dx²−y² − (dxz + dyz)/2 − dz² is +0.02, with z along the axis of Vzz; Cu2's d orbitals hold 9.72 electrons, and dxy + dx²−y² − (dxz + dyz)/2 − dz² is 0.00, with z along the axis of Vzz. These counts move charge from anions to cations, so they compare only between sites with like neighbours, and to about 0.03 electron. A positive imbalance makes Vzz more positive, but uneven p orbitals, which aren't counted, often outweigh it.", "At In, Te, S1 and S2, a coarser mesh of k-points may change the gradient by up to a quarter, or by 0.04 × 10²¹ V/m² where it is small.", "Where the asymmetry is near 1, Vzz's sign and axis say little."]}, "run_times": {"this_property": ["r²SCAN single point with electric field gradients, 2 runs (12 atoms): 25 s (336 k-points) and 58 s (810 k-points) on 16 vCPUs (AMD EPYC).", "r²SCAN single point (12 atoms, 336 k-points): 37 s on 16 vCPUs (AMD EPYC).", "Together these used 32 vCPU-minutes."]}}